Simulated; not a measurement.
{"formula": "C12H12F5NO4Ti", "space_group": "P-1", "property": "orbital make-up of the electronic states", "method": {"name": "r²SCAN+rVV10, with Löwdin's projections of the states", "program": "our DFT code", "known_error": "In our tests on 61 crystals, our DFT code and VASP agreed within 0.05 eV on a centre and 1 point on a share nine times in ten, but another choice of orbitals often changes a share by 10 to 60% of itself, and typically moves a centre by 0.1 eV, or by 0.3 for an early metal's d and 0.7 for a metal's p."}, "notes": ["Our DFT code projects the states on free atoms' orbitals, made orthogonal by Löwdin's method, and our own script averages over energy, so counts and shares are approximate.", "A shell's centre is the mean energy of the middle 80% of its filled states, over all its element's atoms, and its marks are the means around their 10% and 90% points. Its count includes its share of the bonds, so a formally empty shell has one too.", "What a shell has below the lowest energy that is counted, as in the 2s bands of N, O and F, is left out, so its count can be short.", "Energies are from the valence-band top, and states are counted down to −12 eV. A shell may have gaps between its marks, so its centre is a mean and needn't be a level. Weight in a distant band can pull a mark far out, and the centre too.", "The shares of the highest filled and the lowest empty state are means over any states that are degenerate with them. Those within 0.3 eV can differ, since a flatter band nearby can outweigh that state.", "The rest of the states lies in shells that aren't named, such as most elements' outer s, or in no orbital, as between the atoms. Most metals' empty p shells aren't projected on, so their neighbours' counts and shares take in part of that weight.", "The remaining notes are on the crystal's structure and ground state.", "In a crystal of molecules, the gap in r²SCAN+rVV10 was typically 35 to 45% narrower than by G₀W₀ in our tests."], "values": {"filled_shells": {"N 2p": {"electrons_per_atom": 3.4, "centre_eV": -4.73, "lower_mark_eV": -9.5, "upper_mark_eV": -1.2}, "H 1s": {"electrons_per_atom": 0.7, "centre_eV": -5.31, "lower_mark_eV": -10.0, "upper_mark_eV": -1.6}, "Ti 3d": {"electrons_per_atom": 2.1, "centre_eV": -3.36, "lower_mark_eV": -7.2, "upper_mark_eV": -1.3}, "C 2p": {"electrons_per_atom": 2.5, "centre_eV": -5.71, "lower_mark_eV": -9.8, "upper_mark_eV": -1.3}, "O 2p": {"electrons_per_atom": 4.7, "centre_eV": -3.5, "lower_mark_eV": -7.2, "upper_mark_eV": -1.0}, "F 2p": {"electrons_per_atom": 5.2, "centre_eV": -6.52, "lower_mark_eV": -9.8, "upper_mark_eV": -3.8}}, "shares_within_0.3_eV_of_the_valence_band_top_percent": {"C 2p": 58, "O 2p": 25, "F 2p": 12, "Ti 3d": 2, "H 1s": 1, "the rest": 2}, "shares_within_0.3_eV_of_the_conduction_band_bottom_percent": {"Ti 3d": 81, "O 2p": 8, "C 2p": 3, "N 2p": 2, "H 1s": 1, "the rest": 6}, "shares_of_the_highest_filled_state_percent": {"C 2p": 57, "O 2p": 26, "F 2p": 11, "Ti 3d": 3, "H 1s": 1, "the rest": 2}, "shares_of_the_lowest_empty_state_percent": {"Ti 3d": 85, "O 2p": 7, "C 2p": 1, "N 2p": 1, "H 1s": 1, "the rest": 4}}, "structure": {"cell": {"a": 7.037, "b": 6.953, "c": 13.775, "alpha": 103.59, "beta": 93.73, "gamma": 100.2}, "sites": [["N", "2i", 0.2253, 0.1121, 0.3425], ["H", "2i", 0.0306, 0.3096, 0.3604], ["H", "2i", 0.0574, 0.9173, 0.6081], ["H", "2i", 0.049, -0.0001, 0.2013], ["H", "2i", 0.0569, 0.3897, 0.5414], ["H", "2i", 0.092, 0.3634, 0.2219], ["H", "2i", 0.1762, 0.1905, 0.5477], ["H", "2i", 0.1636, 0.7912, 0.3187], ["H", "2i", 0.2266, 0.9332, 0.4454], ["H", "2i", 0.2638, 0.2949, 0.1396], ["H", "2i", 0.3016, 0.009, 0.1993], ["H", "2i", 0.4855, 0.183, 0.5945], ["H", "2i", 0.4967, 0.1337, 0.7145], ["Ti", "2i", 0.4918, 0.6491, 0.6128], ["C", "2i", 0.0734, 0.1978, 0.3964], ["C", "2i", 0.1555, 0.2993, 0.5039], ["C", "2i", 0.193, 0.0893, 0.2334], ["C", "2i", 0.2239, 0.3001, 0.2155], ["C", "2i", 0.2109, 0.4326, 0.9184], ["C", "2i", 0.2217, 0.4252, 0.8175], ["C", "2i", 0.2441, 0.6174, 0.9887], ["C", "2i", 0.2584, 0.9252, 0.3683], ["C", "2i", 0.2642, 0.5995, 0.7819], ["C", "2i", 0.2856, 0.793, 0.9564], ["C", "2i", 0.2977, 0.7833, 0.8556], ["C", "2i", 0.4718, 0.9196, 0.3628], ["O", "2i", 0.2639, 0.5913, 0.686], ["O", "2i", 0.3386, 0.4239, 0.5022], ["O", "2i", 0.3728, 0.4252, 0.2874], ["O", "2i", 0.4226, 0.8823, 0.5949], ["F", "2i", 0.164, 0.2627, 0.9485], ["F", "2i", 0.1857, 0.2448, 0.7507], ["F", "2i", 0.2334, 0.627, 0.0864], ["F", "2i", 0.3125, 0.9717, 0.0232], ["F", "2i", 0.34, 0.9558, 0.8269]], "relaxed_in": "r²SCAN+rVV10", "starting_structure": "a measured one from the Crystallography Open Database"}, "ground_state": {"method": "r²SCAN+rVV10", "program": "our DFT code", "energy_above_hull_meV_per_atom": 385, "magnetic_order": "none"}, "notes_on_the_results": {"notes": ["The remaining notes are on the crystal's structure and ground state.", "Its volume ends 5% smaller than in the measured structure from which it began. The calculation leaves out thermal and zero-point expansion."]}, "run_times": {"this_property": ["Our DFT code, r²SCAN+rVV10 single point with density of states (70 atoms, 48 k-points, 360-point k-mesh for the density of states): 5.8 min on 16 vCPUs (Intel Xeon)."]}}